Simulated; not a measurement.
{"formula": "PdHfF6", "space_group": "Fm-3m", "property": "band gap", "method": {"name": "HSE06, without phonons or spin–orbit coupling", "program": "dft", "known_error": "In our one test on a magnet of a 4d or 5d metal HSE06's gap was about 2 eV wider than the measured one, and in 44 magnetic insulators of 3d metals it missed by 0.7 eV on average."}, "notes": ["Whether the gap is direct is judged in the zone of the magnetic cell, which is twice as large as the crystal's primitive cell and folds its bands.", "Excitations within a partly filled d shell can absorb light far below this gap.", "The remaining notes are on the crystal's structure and ground state.", "r²SCAN can choose the wrong magnetic order, or give one to a crystal that really has none."], "values": {"band_gap_eV": 4.64, "gap_type": "direct", "least_direct_gap_eV": 4.64, "band_gap_with_spin_orbit_eV": null}, "structure": {"cell": {"a": 8.324}, "sites": [["Pd", "4a", 0, 0, 0], ["Hf", "4b", 0.5, 0.5, 0.5], ["F", "24e", 0.26, 0, 0]], "relaxed_in": "r²SCAN", "starting_structure": "a calculated one from the Open Quantum Materials Database"}, "ground_state": {"method": "r²SCAN", "program": "dft", "energy_above_hull_meV_per_atom": 44, "band_gap_eV": 2.78, "band_gap_with_spin_orbit_eV": 2.61, "magnetic_order": "antiferromagnetic"}, "notes_on_the_results": {"notes": ["HSE06 with spin–orbit coupling isn't set up here for magnets. The change that the coupling makes in r²SCAN would leave a gap of 4.48 eV, but what it does to this partly filled shell there needn't hold in HSE06.", "The remaining notes are on the crystal's structure and ground state.", "Another structure of this formula, one built by analogy in space group R-3, lies 8 meV per atom below the crystal."]}, "run_times": {"this_property": ["HSE06 single point with band energies (16 atoms, 36 k-points, bands at 5 k-points, spin-polarised): 47 s on 16 vCPUs (AMD EPYC)."]}}